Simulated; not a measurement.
{"formula": "CeAgGe", "space_group": "P6_3mc", "property": "phonon spectrum", "method": {"name": "harmonic phonons by finite displacements in r²SCAN", "program": "The DFT code for the forces and phonopy 4.13 for the interpolation, with our own scripts for the force constants and sums"}, "notes": ["The force constants are from frozen waves at 6 distinct wavevectors, on a superlattice that is at least 9 Å across. The softest waves were calculated again with more k-points.", "Its magnetic state has less symmetry than its space group, as has any distortion that comes with it, which can split modes, and where it makes two kinds of one named point, the softer is listed.", "The sums over the modes are given whether or not the crystal survives to each temperature, and leave out anharmonicity, thermal expansion and the spins' part.", "An instability between the calculated wavevectors could be missed, as could a weak one to a uniform strain.", "The Debye temperature is that of a Debye spectrum with the same mean frequency, and can lie far from the usual one, which rests on the sound waves.", "The dispersion's lines are in the reciprocal axes of the conventional cell, and run from Γ up to the wave that doubles the primitive cell. A point with * is interpolated, which is least sure for the lowest branches, and can make a real mode imaginary. On a superlattice under 10 Å across, a low mode with * can be off by half or more, as one was in our test of HfVGe. The moments make some equivalent directions unlike. Each line is only one of those, and its indices don't say which. Without the LO–TO splitting, its longitudinal modes may be too low at ζ = 0, and any interpolated point is less sure.", "The remaining notes are on the crystal's structure and ground state.", "r²SCAN leaves the 4f electron of trivalent Ce at the Fermi level, which can make an insulator a metal. A partly filled 4f shell has several states in r²SCAN, and a calculation can end in one that is up to 0.1 eV per atom above the lowest.", "In our tests on intermetallic compounds and pnictides of trivalent Ce, HSE06 closed so narrow a gap in about half, and widened it in most others. So the gap in r²SCAN can be too wide as well as too narrow, and the crystal may be a metal.", "r²SCAN can choose the wrong magnetic order, or give one to a crystal that really has none."], "caution": "Some of these results are doubtful; see the notes after them.", "values": {"has_imaginary_modes": null, "highest_frequency_cm-1": null, "optical_frequencies_at_gamma_cm-1": null, "frequencies_at_zone_boundary_cm-1": null, "dispersion_cm-1": null, "density_of_states": null, "mean_frequency_cm-1": null, "mean_frequency_by_element_cm-1": null, "debye_temperature_of_the_mean_frequency_K": null, "widest_gap_cm-1": null, "branch_groups": null, "zero_point_energy_meV_per_atom": null, "vibrational_free_energy_meV_per_atom": null, "vibrational_entropy_J_per_K_mol_atoms": null, "isochoric_heat_capacity_J_per_K_mol_atoms": null, "isochoric_specific_heat_at_298_K_J_per_g_K": null, "mean_on_site_force_constant_N_per_m": null, "rms_displacement_along_one_axis_at_298_K_Å": null, "rms_displacement_along_one_axis_at_0_K_Å": null, "rms_displacement_by_axis_at_298_K_Å": null}, "structure": {"cell": {"a": 4.55, "c": 7.745}, "sites": [["Ce", "2a", 0, 0, 0], ["Ag", "2b", "1/3", "2/3", 0.2291], ["Ge", "2b", "1/3", "2/3", 0.7869]], "relaxed_in": "r²SCAN", "starting_structure": "a measured one from the Crystallography Open Database"}, "ground_state": {"method": "r²SCAN", "program": "dft", "energy_above_hull_meV_per_atom": 0, "magnetic_order": "antiferromagnetic"}, "notes_on_the_results": {"notes": ["Harmonic force constants are symmetric, but those from this crystal's frozen waves depart from that by up to 2.9 eV/Å², where under 0.01 is usual. So the waves' forces are unsound, perhaps because the electrons didn't keep one state as the atoms moved, and they don't show whether the crystal would distort. None of the spectrum's numbers counts as a value.", "With so small a gap the electrons are smeared by 0.15 eV, as a metal's are, which can put some of them across it.", "The band gap in r²SCAN is too small for Born charges, so the LO–TO splitting is left out near Γ, and the top of each band of modes may be too low. So may the highest frequency, and any gap between the bands may be too wide or not be real.", "The mode of 33 cm⁻¹ at M is within the calculation's noise of zero, and so might be imaginary.", "The zone's boundary is listed only where a wave doubles the cell. The softest mode there has 62% of its kinetic energy on Ag and 31% on Ce. Ag moves furthest.", "A mode at Γ or on the zone's boundary is too soft, beside the calculation's noise, to be sure of its frequency or that it's real, so the displacements are unsettled and may be far off, and the sums at 50 to 200 K are less sure than the rest.", "The forces are those of its calculated antiferromagnetic order at 0 K."], "on_the_method": {"known_error": "This calculation's forces are unsound, so the errors that the method had in our tests don't apply to it."}}, "run_times": {"this_property": ["r²SCAN single point, 52 runs (spin-polarised): from 2.3 min (12 atoms, 384 k-points) to 62 min (24 atoms, 192 k-points) on 16 vCPUs (AMD EPYC), summing to 22 h.", "r²SCAN single point, 15 runs (24 atoms, 512 k-points, spin-polarised): 23 to 58 min each on 32 vCPUs (AMD EPYC), summing to 7.7 h.", "r²SCAN single point, with its SCF unconverged, 3 runs (24 atoms, 192 k-points, spin-polarised): 70 to 78 min each on 16 vCPUs (AMD EPYC), summing to 3.6 h.", "r²SCAN single point, with its SCF unconverged, 2 runs (24 atoms, 512 k-points, spin-polarised): 53 to 58 min each on 32 vCPUs (AMD EPYC).", "phonopy, phonon spectrum and thermal properties from given force constants (6 atoms): 2 s on 4 vCPUs (AMD EPYC).", "phonopy, phonon density of states from given force constants (6 atoms): 1 s on 4 vCPUs (AMD EPYC).", "phonopy, phonon dispersion from given force constants (6 atoms): 1 s on 4 vCPUs (AMD EPYC).", "Together these used 711 vCPU-hours."]}}